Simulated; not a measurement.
{"formula": "TaCrMnGa", "space_group": "F-43m", "property": "magnetocrystalline anisotropy and orbital moments", "method": {"name": "r²SCAN with spin–orbit coupling, by second variation with a local stand-in for r²SCAN's exchange–correlation kernel in the spins' response", "program": "dft", "known_error": "Our tests hardly cover such a crystal, and so don't give its error."}, "notes": ["The crystal and its order are cubic, so to second order in the coupling no direction is favoured. The fourth-order constant that is left isn't calculated.", "Orbital moments are means over a site's atoms, within atomic spheres, in second variation, and positive where parallel to the atom's spin.", "The finest k-mesh has 729 points, with 43 empty bands and a smearing of 0.1 eV.", "The remaining notes are on the crystal's structure and ground state.", "r²SCAN puts the magnetic metals Cr, Fe and Co too low in energy beside many of their compounds, so one that has been made can seem unstable, most of all where that element is among its competing phases.", "r²SCAN can give a metal moments that are too large, or that the real one lacks, and can choose the wrong order."], "caution": "Some of these results are doubtful; see the notes after them.", "values": {"anisotropy_constant_MJ_per_m3": null, "spin_magnetisation_T": 0.64, "orbital_moments_μB": {"spins along a": {"Ta": -0.045, "Cr": -0.045}}}, "structure": {"cell": {"a": 6.032}, "sites": [["Ta", "4a", 0, 0, 0], ["Cr", "4c", 0.25, 0.25, 0.25], ["Mn", "4d", 0.75, 0.75, 0.75], ["Ga", "4b", 0.5, 0.5, 0.5]], "relaxed_in": "r²SCAN", "starting_structure": "a calculated one from the Open Quantum Materials Database"}, "ground_state": {"method": "r²SCAN", "program": "dft", "energy_above_hull_meV_per_atom": 97, "magnetic_order": "ferromagnetic"}, "notes_on_the_results": {"notes": ["These values may be far off, even in sign, since it is an insulator whose Ta has 0 of one spin's d orbitals, and none of the other's, over 80% full.", "Spin–orbit coupling is added to the collinear state by second variation. In r²SCAN the spin moments within atomic spheres are Ta −0.40, Cr 2.46, Mn 1.00, Ga −0.05 μB. Without spin–orbit coupling, and on a rough k-mesh, the gap is about 0.2 eV, though the ground state's bands touch or overlap between its points."]}, "run_times": {"this_property": ["r²SCAN single point with force-theorem magnetic anisotropy, 2 runs (4 atoms, spin-polarised): 21 s (7×7×7 k-mesh) and 28 s (9×9×9 k-mesh) on 4 vCPUs (AMD EPYC)."]}}